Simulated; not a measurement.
{"formula": "Sc2Rh5CuB2", "space_group": "P4/mbm", "property": "plasma frequency and Fermi velocity", "method": {"name": "r²SCAN", "program": "The DFT code and BoltzTraP2 26.3.1", "known_error": "In our tests on 28 metals, its plasma frequencies missed the measured ones by 13% in the median and were mostly too high, most of all in the magnets Fe and FeSn, at 1.7 and 2.6 times the measured."}, "notes": ["BoltzTraP2 interpolated the bands from 560 irreducible k-points. The sums over the Fermi surface are at 300 K, without spin–orbit coupling. The plasma frequency is Drude's, unscreened. All electrons are taken to have one mean free path λ, which isn't calculated. Correlations that make electrons heavier are left out."], "structure": {"cell": {"a": 9.216, "c": 3.049}, "sites": [["Sc", "4g", 0.1751, 0.6751, 0], ["Rh", "2c", 0, 0.5, 0.5], ["Rh", "8j", 0.0711, 0.2156, 0.5], ["Cu", "2a", 0, 0, 0], ["B", "4g", 0.373, 0.873, 0]], "relaxed_in": "r²SCAN", "starting_structure": "a calculated one from the Materials Cloud three-dimensional crystals database, as copied in the data set Massive Atomic Diversity"}, "values": {"plasma_frequency_eV": 3.13, "rms_fermi_velocity_1e5_m_per_s": 3.08, "resistivity_times_mean_free_path_1e-16_ohm_m2": 17.4, "lowest_plasma_frequency_eV": 2.41, "highest_plasma_frequency_eV": 4.23, "resistivity_times_mean_free_path_along_best_axis_1e-16_ohm_m2": 8.94, "resistivity_times_mean_free_path_along_worst_axis_1e-16_ohm_m2": 32.8}, "ground_state": {"method": "r²SCAN", "program": "dft", "energy_above_hull_meV_per_atom": 0, "magnetic_order": "none"}, "notes_on_the_results": {"notes": ["The plasma frequency is 2.41 eV in the ab plane and 4.23 along c, with a root mean square of 3.13.", "The resistivity times λ is 32.8 × 10⁻¹⁶ Ω m² in the ab plane and 8.94 along c, with a harmonic mean of 17.4."]}, "run_times": {"this_property": ["r²SCAN single point with band energies, 7 runs (20 atoms, 162 k-points): from 14 s (bands at 45 k-points) to 45 s (bands at 560 k-points) on 16 vCPUs (AMD EPYC), summing to 3.1 min.", "BoltzTraP2, band interpolation and Boltzmann transport, 4 runs (20 atoms, 14 bands): from 3 s (45 irreducible k-points) to 5 s (560 irreducible k-points) on 4 vCPUs (Intel Xeon), summing to 15 s.", "Together these used 51 vCPU-minutes."]}}